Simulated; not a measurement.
{"title": "CHF₃ breaking the Si–N back bond of (*N)₃SiF, on amorphous Si₃N₄ with 4.3 F and 4.3 NH per nm², at site 1", "sort": "cleavage of a back bond", "process": "chemical etching, by neutral molecules or atoms in a vacuum, with no ions, light or solvent", "equation": "(*N)₃SiF + CHF₃(g) → (*N)₂SiF₂ + *N(CHF₂)", "notation": "A star marks an atom that is bound to the rest of the solid, a dot a dangling bond, and (g) one molecule or atom in the gas.", "surface": "amorphous Si₃N₄ with 4.3 F and 4.3 NH per nm². The values are those of this slab's site 1 alone, and a glass's other sites can differ widely, even with the same formula.", "molecules": ["CHF₃, trifluoromethane"], "series": [{"series": "A molecule breaks one of a surface atom's bonds (the proton's relay: none; the surface: amorphous Si₃N₄ with 4.3 F and 4.3 NH per nm²; the site: 1; the bond: to *N (a back bond); the atom's end groups: F; the atom's bonds to the solid: 3)", "what_changes": "the etchant", "here": "CHF₃"}, {"series": "A molecule breaks one of a surface atom's bonds (the etchant: CHF₃; the proton's relay: none; the atom's end groups: F; the atom's bonds to the solid: 3; the kind of bond: one to the solid)", "what_changes": "the surface and its site", "here": "amorphous Si₃N₄ with 4.3 F and 4.3 NH per nm²; site 1; (*N)₃SiF; bond to *N (a back bond)"}, {"series": "A molecule breaks one of a surface atom's bonds (the etchant: CHF₃; the proton's relay: none; the surface: amorphous Si₃N₄ with 4.3 F and 4.3 NH per nm²; the site: 1; the atom's end groups at first: F; the kind of bond: one to the solid; the earlier steps' gas: HF)", "what_changes": "the number of earlier steps on that atom", "here": "0, (*N)₃SiF, bond to *N (a back bond)"}], "method": {"slab": "The slab was cut from a glass that learned NEP potentials quenched from the melt, and that r²SCAN+rVV10 relaxed to zero stress. Its lower part is held, and the cut bonds there are capped with H. The learned PET-MAD-S 1.6 annealed both the glass and the slab's top, and r²SCAN+rVV10 then chose among several forms. For this record DFT relaxed all but the 39 held atoms of the slab's 95 (Si₃₁N₄₁H₁₈F₅), in a periodic cell of 10.73 by 10.87 Å at 87° (1.16 nm²) that is 25 Å high. The cell's sides and the held atoms' places were set beforehand, with our DFT code, another plane-wave PAW code.", "dft": "Plane-wave PAW DFT in VASP 6.6.1, with a cutoff of 500 eV, the Γ point alone, Gaussian smearing of 0.01 eV and a dipole correction. Each gas is one molecule in a box, at the same cutoff. The PAW datasets are VASP's C_GW_new, F_GW_new, H_GW, N_GW_new and Si, whose projectors are applied in real space on slabs. Structures were converged on r²SCAN+rVV10's own forces, to 0.03 eV/Å unless a doubt says otherwise, by our optimiser, in which a learned potential only chooses the next point. Each energy is then a single point from a fresh start, with its total moment held at a whole number. Where a closed shell on a slab had orbitals that polarise easily, or a narrow gap, a start with opposed moments was tried too, and a triplet if that won, if the gap was narrow or, in r²SCAN+rVV10, if one atom had filled and empty levels close together. A molecule with a small gap was tried at other total moments. Other methods began from r²SCAN+rVV10's moments, and on a slab kept an open shell's total. The lowest state is given, and that search can miss a lower one. The values in HSE06-D3(BJ), rev-vdW-DF2 and RPBE are such single points on r²SCAN+rVV10's structures, and not those methods' own minima or saddles. RPBE has no dispersion term, so can put a state that dispersion binds, as it does a large adsorbed molecule, far too high. Short launches in RPBE start each run, seed its spins, and print the charges of r²SCAN+rVV10's orbitals, which they then hold still. Their energies and forces, of which VASP can warn, aren't used. HSE06's exact exchange is on VASP's coarser grid (PRECFOCK = Fast), which by an estimate puts about 1% of such cases off by 0.02 to 0.05 eV, or over 10% of a small value.", "search": "Paths were searched with the potential PET-MAD (PET-MAD-S 1.6, learned from r²SCAN without spin), with D3(BJ) added. From 3 choices of reacting atoms it relaxed 112 poses with the bonds half made, tried to climb from 19 of them to saddles, and drove the bonds from 26 other starts, and found 10 paths, repeats included. 3 of the lowest paths were then tried in DFT. The record gives one that runs downhill from the gas if there is one, and otherwise the lowest, preferring those without side reactions. Each saddle has a negative curvature in DFT, and was followed down on both sides. A lower path, or another reaction altogether, may exist. Any barrier between the gas and the path's start wasn't searched for in DFT. Beside those counts, a second search from 39 new starts, with another learned potential, offered DFT no further path. The lowest product was also sought by a second search, from new starts.", "zero_point_terms": "They are harmonic, from the vibrations of 12 atoms at and around the reacting bonds, with all the others held. DFT's are from central differences of 0.03 Å, which soften the turning of an X–H, so that a free H₂'s or HF's reads up to about 200i cm⁻¹. "}, "known_errors": ["Where 17 saddles from the same search were set against experiments, mostly for small molecules on silicon and metals, r²SCAN+rVV10's energy from the gas was off by 0.38 eV on average (70% of their mean size), and too low in 16. Against seven measured activation energies of eliminations from silanes, halodisilanes and germanes in the gas, r²SCAN+rVV10 with zero-point terms was off by 0.18 eV on average (8%), and missed our mark on the changes between like reactions (0.28 eV off, or about 100% of their mean size). On those molecules ωB97M-V (7%) and CCSD(T) (5%) met our marks. The highest step of one atom's removal didn't predict the measured activation energies of eight whole etches of Si and SiO₂, and missed our mark. Three of those, all by halogens or their atoms, had a stage for which no path to a stable product was found, and the other five were off by 0.8 eV on average (about 80%). These checks, and any counts of repeated searches, are from calculations in our DFT code, another code. The quickest 26 of 28 steps that were searched afresh in both codes had the same sort of outcome, though in one a search found only a part of the path. Their r²SCAN+rVV10 barriers and other energies differed by a mean 0.018 eV (under 2%), and by at most 0.05 eV but for two reaction energies (0.13 and 0.28 eV), whose searches probably found different products. The other 2 weren't compared.", "In a random 44 steps with a whole barrier, a harder search from another seed moved that by a mean 0.04 eV (3%), and lowered no highest saddle by over 0.05 eV, but in two it found only a barrier 0.3 or 0.5 eV (5 or 48%) higher. Of eight with a partial or stray path, it lowered one by 1.05 eV (75% of those barriers' mean). Of 11 with no barrier, it gave a saddle in one. ", "Energies are electronic ones, extrapolated to no smearing, with no zero-point, thermal or entropy terms and no spin–orbit coupling. They hold for this slab and coverage, and the slab's size wasn't varied for this case."], "doubts": ["This is one patch of 1.2 nm² of one glass, whose sites differ from each other and from other patches'. Its top has tetrahedra that share an edge, which may be unusually reactive.", "Some of these results are doubtful; see the notes after them."], "reacting_bonds": {"mechanism_searched": "The reacting Si atom gains F, and the N atom from which it parts gains CHF₂.", "site_and_mechanism": "directly", "bonds_to_form": ["Si71–F98", "N66–C96"], "bonds_to_break": ["F98–C96", "Si71–N66"]}, "outcome": "One saddle was found on the path.", "values": [{"quantity": "barrier", "definition": "The energy of the saddle less that of the path's start.", "eV": {"r²SCAN+rVV10": 3.06, "HSE06-D3(BJ)": 3.45, "rev-vdW-DF2": 2.93, "RPBE": 3.35}, "agreement": "The slab's 3 methods with dispersion span 0.52 eV, or 17% of r²SCAN+rVV10's value.", "zero_point_term_to_add_eV": {"r²SCAN+rVV10": -0.07}}, {"quantity": "saddle's energy from the gas", "definition": "The energy of the saddle less that of the reactants apart. It's negative where the saddle lies below the gas's level.", "eV": {"r²SCAN+rVV10": 2.72, "HSE06-D3(BJ)": 3.17, "rev-vdW-DF2": 2.65, "RPBE": 3.44}, "agreement": "The slab's 3 methods with dispersion agree on the sign, and span 0.52 eV, or 19% of r²SCAN+rVV10's value. RPBE, without dispersion, has the same sign as r²SCAN+rVV10.", "zero_point_term_to_add_eV": {"r²SCAN+rVV10": -0.06}}, {"quantity": "reverse barrier", "definition": "The energy of the saddle less that of the path's end.", "eV": {"r²SCAN+rVV10": 2.13, "HSE06-D3(BJ)": 2.29, "rev-vdW-DF2": 1.94, "RPBE": 1.76}, "agreement": "The slab's 3 methods with dispersion span 0.35 eV, or 16% of r²SCAN+rVV10's value.", "zero_point_term_to_add_eV": {"r²SCAN+rVV10": -0.1}}, {"quantity": "largest rise", "definition": "Each method's own largest rise from one state to a later one, between the reactants and the products, among the states that it calculated. In r²SCAN+rVV10 it's from the path's start to the saddle.", "eV": {"r²SCAN+rVV10": 3.06, "HSE06-D3(BJ)": 3.45, "rev-vdW-DF2": 2.93, "RPBE": 3.44}, "agreement": "The slab's 3 methods with dispersion span 0.52 eV, or 17% of r²SCAN+rVV10's value.", "zero_point_term_to_add_eV": {"r²SCAN+rVV10": -0.07}}, {"quantity": "adsorption energy", "definition": "The energy of the path's start less that of the reactants apart. It's negative where the gas binds, before it reacts. Only places near the reacting sites were searched.", "eV": {"r²SCAN+rVV10": -0.34, "HSE06-D3(BJ)": -0.28, "rev-vdW-DF2": -0.28, "RPBE": 0.1}, "agreement": "The slab's 3 methods with dispersion agree on the sign, and span 0.06 eV, or 18% of r²SCAN+rVV10's value. RPBE, without dispersion, has the opposite sign to r²SCAN+rVV10.", "zero_point_term_to_add_eV": {"r²SCAN+rVV10": 0.01}}, {"quantity": "reaction energy", "definition": "The energy of the path's end less that of the reactants apart. It's negative where the step releases energy. The product is the minimum in which this path ends, and may not be the lowest.", "eV": {"r²SCAN+rVV10": 0.59, "HSE06-D3(BJ)": 0.88, "rev-vdW-DF2": 0.71, "RPBE": 1.68}, "agreement": "The slab's 3 methods with dispersion agree on the sign, and span 0.29 eV, or 49% of r²SCAN+rVV10's value. RPBE, without dispersion, has the same sign as r²SCAN+rVV10.", "zero_point_term_to_add_eV": {"r²SCAN+rVV10": 0.04}}, {"quantity": "reaction energy to the lowest product found", "definition": "The same equation's energy, to the lowest product of a separate search over sites and conformers, which a learned potential proposed and DFT relaxed. No path to that product was calculated. This case's series take this value. Its route or site: directly. In it N70 is bonded to C96, Si69 and Si60; Si71 is bonded to F98, F95, N58 and N66; C96 is bonded to H97, F100, N70 and F99; F98 is bonded to Si71.", "eV": {"r²SCAN+rVV10": -1.04, "HSE06-D3(BJ)": -0.81, "rev-vdW-DF2": -0.79, "RPBE": 0.11}, "agreement": "The slab's 3 methods with dispersion agree on the sign, and span 0.25 eV, or 24% of r²SCAN+rVV10's value. RPBE, without dispersion, has the opposite sign to r²SCAN+rVV10."}], "rate_constants": {"about": "log₁₀ of rates in s⁻¹ over one saddle at one site, by harmonic transition-state theory. Each takes its method's energies, and r²SCAN+rVV10's quantum vibrations of the atoms that the zero-point terms cover, with those under 50 cm⁻¹ raised to that. The spread is that of the methods with dispersion. It isn't the whole error, since tunnelling, other paths, anharmonic motion and the other atoms' entropy are left out. None is given where a barrier is too low for the theory, or from a molecule that the method binds by under 3kT. They haven't been checked against measurements, and aren't rates of growth or etching.", "tables": [{"of": "From the gas over the saddle. It's for a free site and an ideal gas at 1 Torr, and holds while adsorbed molecules mostly desorb again. None is given where they would mostly fill the site.", "rates": [{"celsius": 25, "log10_per_second": {"r²SCAN+rVV10": -44.2, "HSE06-D3(BJ)": -51.9, "rev-vdW-DF2": -43.0, "RPBE": -56.4}, "spread_in_decades": 8.9}, {"celsius": 250, "log10_per_second": {"r²SCAN+rVV10": -24.3, "HSE06-D3(BJ)": -28.7, "rev-vdW-DF2": -23.7, "RPBE": -31.3}, "spread_in_decades": 5.0}, {"celsius": 600, "log10_per_second": {"r²SCAN+rVV10": -13.6, "HSE06-D3(BJ)": -16.2, "rev-vdW-DF2": -13.1, "RPBE": -17.7}, "spread_in_decades": 3.1}]}, {"of": "From the path's start over the saddle. The molecule can desorb instead, so this doesn't rank gases by how readily they react.", "rates": [{"celsius": 25, "log10_per_second": {"r²SCAN+rVV10": -39.0, "HSE06-D3(BJ)": -45.6, "rev-vdW-DF2": -36.7, "RPBE": null}, "spread_in_decades": 8.9}, {"celsius": 250, "log10_per_second": {"r²SCAN+rVV10": -17.1, "HSE06-D3(BJ)": -20.9, "rev-vdW-DF2": -15.8, "RPBE": null}, "spread_in_decades": 5.1}, {"celsius": 600, "log10_per_second": {"r²SCAN+rVV10": -5.4, "HSE06-D3(BJ)": -7.7, "rev-vdW-DF2": -4.7, "RPBE": null}, "spread_in_decades": 3.0}]}, {"of": "Backwards from the path's end over the saddle.", "rates": [{"celsius": 25, "log10_per_second": {"r²SCAN+rVV10": -20.9, "HSE06-D3(BJ)": -23.7, "rev-vdW-DF2": -17.7, "RPBE": -14.7}, "spread_in_decades": 6.0}, {"celsius": 250, "log10_per_second": {"r²SCAN+rVV10": -5.9, "HSE06-D3(BJ)": -7.4, "rev-vdW-DF2": -4.0, "RPBE": -2.3}, "spread_in_decades": 3.4}, {"celsius": 600, "log10_per_second": {"r²SCAN+rVV10": 2.2, "HSE06-D3(BJ)": 1.3, "rev-vdW-DF2": 3.3, "RPBE": 4.4}, "spread_in_decades": 2.0}]}]}, "states": {"about": "All of these are r²SCAN+rVV10's, unless a key names another method. An atom's number is its place in the cell, and a bonded neighbour is any atom within about 1.3 times the sum of the covalent radii, which at a saddle can be a mere contact. Energies count from the surface before the step, with any arriving gas far away. An imaginary wavenumber is from DFT's curvature along a direction that the optimiser's model gave, so its size is roughly a lower limit. Stiff vibrations are the harmonic ones above 1300 cm⁻¹, of the atoms around the reacting bonds alone. A slab's gap and edges are those of the whole thin slab at its k-points, surface states and underside included, so they aren't the material's own. Where a molecule has no bound empty level, its LUMO is a state of its box. The dipole is the whole cell's, and is positive where its positive end is on top. Bader's charges are from VASP's smooth valence density, in basins that critic2 found, and in tests lay up to 0.23 e from those of our DFT code (about 6% of Si's, and 10% of H's). ", "in_order": [{"state": "the surface before the step", "is": "a minimum", "lengths_Å": {"Si71–N66": 1.73}, "bonded_neighbours_Å": {"N66": "Si71 1.73, Si63 1.74, Si51 1.74", "Si71": "F95 1.58, N66 1.73, N70 1.77, N58 1.80"}, "bader_charges_e": {"N66": -2.31, "Si71": 3.12}, "gap_eV": {"r²SCAN+rVV10": 4.04, "HSE06-D3(BJ)": 4.97}, "band_edges_from_the_vacuum_eV": {"r²SCAN+rVV10": {"highest_filled": -6.24, "lowest_empty": -2.2}, "HSE06-D3(BJ)": {"highest_filled": -6.93, "lowest_empty": -1.96}}, "dipole_e_Å": -0.63}, {"state": "the arriving gas", "is": "a molecule of CHF₃", "lengths_Å": {"F98–C96": 1.34}, "stiff_vibrations_per_cm": [1368, 1372, 3106], "bonded_neighbours_Å": {"C96": "H97 1.09, F98 1.34, F100 1.34, F99 1.34", "F98": "C96 1.34"}, "bader_charges_e": {"C96": 1.88, "F98": -0.67}, "homo_lumo_gap_eV": {"r²SCAN+rVV10": 9.81, "HSE06-D3(BJ)": 10.62}}, {"state": "the path's start", "is": "a minimum", "energy_eV": -0.34, "lengths_Å": {"Si71–F98": 4.14, "N66–C96": 4.23, "F98–C96": 1.33, "Si71–N66": 1.74}, "stiff_vibrations_per_cm": [1351, 1362, 3113], "bonded_neighbours_Å": {"N66": "Si71 1.74, Si63 1.74, Si51 1.75", "Si71": "F95 1.58, N66 1.74, N70 1.77, N58 1.79", "C96": "H97 1.09, F98 1.33, F99 1.33, F100 1.36", "F98": "C96 1.33"}, "bader_charges_e": {"N66": -2.31, "Si71": 3.11, "C96": 1.84, "F98": -0.67, "sum over the atoms from the gas": -0.02}, "gap_eV": {"r²SCAN+rVV10": 4.04, "HSE06-D3(BJ)": 4.97}, "dipole_e_Å": -0.76}, {"state": "the saddle", "is": "a saddle", "energy_eV": 2.72, "lengths_Å": {"Si71–F98": 1.67, "N66–C96": 2.67, "F98–C96": 2.22, "Si71–N66": 1.97}, "angles_deg": {"C96–F98–Si71": 114, "N66–Si71–F98": 82, "F98–C96–N66": 58, "Si71–N66–C96": 88}, "imaginary_wavenumber_per_cm": 251, "stiff_vibrations_per_cm": [1480, 3241], "bonded_neighbours_Å": {"N66": "Si51 1.74, Si63 1.75, Si71 1.97", "Si71": "F95 1.64, F98 1.67, N70 1.82, N58 1.87, N66 1.97", "C96": "H97 1.08, F100 1.26, F99 1.26", "F98": "Si71 1.67"}, "bader_charges_e": {"N66": -2.16, "Si71": 3.15, "C96": 1.62, "F98": -0.81, "sum over the atoms from the gas": -0.17}, "gap_eV": {"r²SCAN+rVV10": 0.76, "HSE06-D3(BJ)": 1.61}, "dipole_e_Å": -0.24}, {"state": "the path's end", "is": "a minimum", "energy_eV": 0.59, "lengths_Å": {"Si71–F98": 1.58, "N66–C96": 1.47, "F98–C96": 2.68, "Si71–N66": 2.97}, "stiff_vibrations_per_cm": [1361, 1433, 3065], "bonded_neighbours_Å": {"N66": "C96 1.47, Si63 1.75, Si51 1.78", "Si71": "F98 1.58, F95 1.59, N58 1.77, N70 1.79", "C96": "H97 1.09, F99 1.34, F100 1.36, N66 1.47", "F98": "Si71 1.58"}, "bader_charges_e": {"N66": -1.86, "Si71": 3.16, "C96": 1.53, "F98": -0.84, "sum over the atoms from the gas": -0.53}, "gap_eV": {"r²SCAN+rVV10": 3.94, "HSE06-D3(BJ)": 4.87}, "dipole_e_Å": -0.86}]}, "structures": {"about": "Positions in Å of the reacting groups and the atoms that hold them, with the vacuum along +z. The minima and saddles are r²SCAN+rVV10's. The slab is periodic in its plane, so two bonded atoms may be printed a cell apart.", "the path's start": "Si51 3.66 2.46 11.63; N58 -0.25 1.36 12.25; Si63 1.43 4.25 12.34; N66 2.21 2.71 12.57; N70 2.34 -0.01 13.31; Si71 1.27 1.40 13.20; F95 0.81 1.79 14.67; C96 4.43 1.10 15.79; H97 3.93 1.77 15.09; F98 3.55 0.40 16.51; F99 5.24 1.76 16.62; F100 5.19 0.20 15.10", "the saddle": "Si51 3.63 2.42 11.63; N58 -0.27 1.44 12.22; Si63 1.42 4.20 12.30; N66 2.18 2.65 12.57; N70 2.38 -0.05 13.38; Si71 1.11 1.26 13.46; F95 0.11 0.38 14.41; C96 3.30 3.21 14.93; H97 3.61 3.75 14.06; F98 1.28 2.29 14.77; F99 2.79 3.82 15.91; F100 3.78 2.07 15.20", "the path's end": "Si51 3.76 2.50 11.62; N58 -0.25 1.33 12.25; Si63 1.48 4.33 12.39; N66 2.58 3.04 12.84; N70 2.22 -0.13 13.42; Si71 0.74 0.85 13.63; F95 -0.26 0.02 14.54; C96 3.30 3.17 14.12; H97 4.29 3.63 14.00; F98 0.88 2.13 14.56; F99 2.65 3.90 15.05; F100 3.52 1.95 14.68"}, "notes_on_the_results": {"doubts": ["Another proposed path, which might be lower, came to nothing in DFT. It reacted in another way first."]}, "run_times": ["search for the lowest product with the learned potential PET-MAD and D3(BJ) (100 atoms): 486 s on 16 vCPUs (AMD EPYC).", "search for the step's paths with the learned potential PET-MAD and D3(BJ) (100 atoms): 9,963 s on 16 vCPUs (AMD EPYC).", "starts for a second search with the learned potential PET-MAD and D3(BJ) (100 atoms): 443 s on 8 vCPUs (AMD EPYC).", "searches for saddles and their ends with a learned potential, and not DFT (100 atoms): 233 s on one shared H100.", "r²SCAN+rVV10 relaxation in VASP, with the learned potential PET-MAD choosing the steps, 8 runs (95 to 100 atoms): 179 to 375 s each on 32 vCPUs (AMD EPYC, Intel Xeon).", "r²SCAN+rVV10 single point in VASP, after a rough start in RPBE, 11 runs (95 to 100 atoms): 175 to 731 s each on 32 vCPUs (AMD EPYC, Intel Xeon).", "r²SCAN+rVV10 relaxation of a molecule in VASP, with the learned potential PET-MAD choosing the steps (5 atoms): 305 s on 8 vCPUs (AMD EPYC).", "r²SCAN+rVV10 single point of a molecule in VASP, after a rough start in RPBE (5 atoms): 122 s on 8 vCPUs (AMD EPYC).", "r²SCAN+rVV10 search for saddles and their ends in VASP, with the learned potential PET-MAD choosing the steps (100 atoms): 34,404 s on 32 vCPUs (Intel Xeon).", "first guesses at the step's saddles with the learned potential PET-MAD and D3(BJ) (100 atoms): 388 s on 16 vCPUs (AMD EPYC).", "relaxations with a learned potential, and not DFT (100 atoms): 37 s on one shared H100.", "checks of the proposed structures with the learned potential PET-MAD and D3(BJ) (100 atoms): 29 s on 8 vCPUs (AMD EPYC).", "rev-vdW-DF2 single point in VASP, after a rough start in RPBE, 5 runs (95 to 100 atoms): 139 to 429 s each on 16 vCPUs (AMD EPYC, Intel Xeon).", "RPBE single point in VASP, after a rough start in RPBE, 5 runs (95 to 100 atoms): 121 to 361 s each on 16 vCPUs (AMD EPYC, Intel Xeon).", "HSE06-D3(BJ) single point in VASP, after a rough start in RPBE, 5 runs (95 to 100 atoms): 165 to 2,779 s each on 32 vCPUs (AMD EPYC, Intel Xeon).", "rev-vdW-DF2 single point of a molecule in VASP, after a rough start in RPBE (5 atoms): 44 s on 8 vCPUs (Intel Xeon).", "RPBE single point of a molecule in VASP, after a rough start in RPBE (5 atoms): 19 s on 8 vCPUs (Intel Xeon).", "HSE06-D3(BJ) single point of a molecule in VASP, after a rough start in RPBE (5 atoms): 35 s on 8 vCPUs (Intel Xeon).", "r²SCAN+rVV10 force constants by finite differences in VASP, 4 runs (95 to 100 atoms): 2,278 to 7,019 s each on 32 vCPUs (AMD EPYC, Intel Xeon).", "r²SCAN+rVV10 force constants by finite differences in VASP (5 atoms): 660 s on 8 vCPUs (AMD EPYC)."]}